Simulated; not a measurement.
{"formula": "YMnB4", "space_group": "Pbam", "property": "magnetic ground state among collinear orders", "method": {"name": "r²SCAN", "program": "dft", "known_error": "On metals of V to Ni other than oxides and halides in our tests, it told rightly whether a magnet has a net moment or is an antiferromagnet in 82 of 96, made strong magnets' net moments 14% too large on average, and gave moments to 13 of 22 that have no magnetic order."}, "notes": ["The moments are spins alone, and a site's is that within a sphere whose radius is about 0.4 of its atom's shortest bond.", "A label such as B2 counts that element's sites, in the structure's order.", "r²SCAN can give a metal moments that are too large, or that the real one lacks, and can choose the wrong order."], "caution": "Some of these results are doubtful; see the notes after them.", "values": {"magnetic_order": "antiferromagnetic", "kind_of_order_is_decided_in_this_method": true, "net_moment_μB_per_formula_unit": 0.0, "site_moments_μB": {"Mn": [2.22, -2.22, 2.15, -2.15], "B2": [0.04, -0.04], "B4": [0.03, -0.03]}, "list_of_orders": [{"order": "the ground state's order (spins opposed in none of the Mn–Mn pairs at 2.52 Å, none at 3.39 Å, 2/3 at 4.80 Å, 2/3 at 5.88 Å, half at 5.92 Å and all at 5.94 Å)", "energy_meV_per_magnetic_atom": -16.8}, {"order": "spins opposed in none of the Mn–Mn pairs at 2.52 Å, none at 3.39 Å, 2/3 at 4.80 Å, 2/3 at 5.88 Å, all at 5.92 Å and none at 5.94 Å", "energy_meV_per_magnetic_atom": -15.7}, {"order": "parallel spins", "energy_meV_per_magnetic_atom": 0}, {"order": "spins opposed in none of the Mn–Mn pairs at 2.52 Å, all at 3.39 Å, none at 4.80 Å, all at 5.88 Å, none at 5.92 Å and none at 5.94 Å", "energy_meV_per_magnetic_atom": 21}, {"order": "spins opposed in all of the Mn–Mn pairs at 2.52 Å, none at 3.39 Å, all at 4.80 Å, all at 5.88 Å, none at 5.92 Å and none at 5.94 Å", "energy_meV_per_magnetic_atom": 132}]}, "structure": {"cell": {"a": 5.943, "b": 11.518, "c": 3.406}, "sites": [["Y", "4g", 0.1269, 0.1508, 0], ["Mn", "4g", 0.1328, 0.4138, 0], ["B", "4h", 0.0234, 0.6909, 0.5], ["B", "4h", 0.1123, 0.5466, 0.5], ["B", "4h", 0.1375, 0.9678, 0.5], ["B", "4h", 0.2158, 0.815, 0.5]], "relaxed_in": "r²SCAN", "starting_structure": "a calculated one from the Materials Project"}, "ground_state": {"method": "r²SCAN", "program": "dft", "energy_above_hull_meV_per_atom": 0}, "notes_on_the_results": {"notes": ["By their coarse meshes of k-points, the list's energies can be several meV off.", "Spins are parallel out to 4.25 Å, and opposed in 2/3 of the Mn–Mn pairs at 4.80 Å and in 2/3 at 5.89 Å. The spins form alternating (110) layers, 1.2 to 3.0 Å apart.", "This is the lowest state found from 19 collinear starts. The list's distances and energies, per Mn, are from rougher runs with fewer k-points, on the structure relaxed from parallel spins. With the two compared states relaxed and with the full k-points, this state lies 18.3 meV per Mn below parallel spins. The list leaves out further states, from +64 up."]}}